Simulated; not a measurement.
{"formula": "Sr2CuGaO3S", "space_group": "P4/nmm", "property": "point defect", "of": {"defect": "Ga vacancy"}, "method": {"name": "r²SCAN supercell at one k-point, searched from several starting structures in PBEsol, corrected for its size, and set against HSE06's band edges", "program": "VASP 6.6.1, with our DFT code for the band edges and the permittivity, and pydefect 0.10.1 for the correction"}, "notes": ["Charges from +1 to −3 were calculated, in a supercell of 128 atoms whose images lie 10.9 Å apart. There, at one mean-value k-point, away from Γ, VASP relaxed 23 defect structures with PBEsol, and then, with r²SCAN, the best at each charge that the defect held. A relaxation stops, often at its first step in the second functional, once it is predicted to gain under 4 meV more in the first or 8 meV in the second, and that gain is counted. One that runs out of steps may have up to 50 meV left. The size correction (after Kumagai and Oba) uses a static permittivity of 13.2 to 16.0 by axis.", "At a charge of −1 or above, the vacancy's holes can bond the anions around it in many ways. So further starting structures brought those anions together, or moved one towards the empty site. The most promising new structures, if any, were also relaxed in r²SCAN, and count where it finds them clearly lower. A still lower one isn't ruled out.", "The remaining notes are on the crystal's structure and ground state.", "r²SCAN puts Cu's and Ag's filled d levels too high, so such a compound's gap is typically 0.8 to 1.5 eV too narrow, and can close."], "caution": "Some of these results are doubtful; see the notes after them.", "values": {"host_band_gap_eV": 2.06, "stable_charges": [-1, -3], "further_charges_may_be_stable": true, "transition_levels": [{"charges": "-1/-3", "above_valence_band_eV": null, "below_conduction_band_eV": null}], "formation_energy_with_fermi_level_at_valence_band_top_eV": {"-1": null, "-3": 4.89}, "formation_energy_with_fermi_level_in_mid_gap_eV": 1.8, "growth_for_these_energies": {"favours_the_defect": "most", "chemical_potentials_from_elements_at_0_K_eV": {"Ga": -2.13}, "in_equilibrium_with": ["the phases into which the crystal would decompose, in its place", "solid SrS from the Materials Project", "solid Sr₂Ga₂O₅ from the Materials Project", "solid SrSO₄ from the Materials Project", "solid Sr₄Ga₂O₇ (structure by analogy)"]}, "opposite_growth": {"chemical_potentials_from_elements_at_0_K_eV": {"Ga": -2.11}, "in_equilibrium_with": ["the phases into which the crystal would decompose, in its place", "solid SrS from the Materials Project", "solid Sr₂Ga₂O₅ from the Materials Project", "solid SrSO₄ from the Materials Project", "solid Sr₃Ga₄O₉ from the Materials Project"], "adds_to_formation_energy_eV": 0.02}}, "structure": {"origin_choice": 2, "cell": {"a": 3.858, "c": 15.749}, "sites": [["Sr", "2c", 0.25, 0.25, 0.1843], ["Sr", "2c", 0.25, 0.25, 0.4133], ["Cu", "2a", 0.75, 0.25, 0], ["Ga", "2c", 0.25, 0.25, 0.6884], ["O", "2c", 0.25, 0.25, 0.5693], ["O", "4f", 0.75, 0.25, 0.2884], ["S", "2c", 0.25, 0.25, 0.9099]], "relaxed_in": "r²SCAN", "starting_structure": "a calculated one from the Materials Project"}, "ground_state": {"method": "r²SCAN", "program": "our DFT code", "energy_above_hull_meV_per_atom": 15, "magnetic_order": "none"}, "notes_on_the_results": {"notes": ["Aligned by the mean electrostatic potential, HSE06's valence-band top lies 0.69 eV below r²SCAN's, and its conduction-band bottom 0.18 eV above r²SCAN's, whose gap is 1.19 eV with the supercell's settings. Unless it is said below, a deep level stays put while those edges move, so its depth changes by that edge's shift.", "The level (−1/−3) isn't given: a further hole may well be held like the one before it, but this method can't show how deeply. It isn't known whether the defect can turn positive.", "At a charge of −3, its 5 nearest O (at first 1.88 to 1.96 Å away) move about 0.2 Å outwards.", "These energies put the crystal 15 meV per atom above its competing phases of other formulas, which is within the functional's error, so it is taken as level with them, which narrows the chemical potentials' range or fixes them.", "The following capture's numbers are only for information, and aren't settled, since one of its two states is never stable. At a charge of −2 the defect can capture an electron from the conduction-band bottom, which frees 1.86 eV. The atoms then move, by 3.2 amu^½ Å in mass-weighted distance, and give 0.81 eV to phonons, so the emission peaks at 1.05 eV. Of that relaxation, 0.19 eV is the correction for the cell's size, mostly for the ions' polarisation beyond it. The motion and its forces are only those within the cell. By the forces that set off that motion, the phonons' mean energy is 41 meV, and so the Huang–Rhys factor is 20. That makes the band 0.43 eV wide at half its height in the cold, and 0.53 eV at 300 K. The two states' parabolas cross 0.34 eV up, which is the classical barrier to capture without light. Any error in HSE06's gap passes into these energies. This capture is at the level (−2/−3), 0.20 eV above the valence-band top and 1.86 eV below the conduction-band bottom. That isn't among the levels above, since the state at a charge of −2 misses being stable by 0.02 eV where it comes nearest. In that state the hole traps itself. 84% of its orbital is on one O, with 8% on one Sr nearby. The O's 5 bonds to Sr, of 2.29 to 2.54 Å, lengthen by between 0.08 and 0.15 Å.", "Whether a charge more positive than −1 is stable isn't known, since that turns on an energy that this method can't give.", "These numbers aren't settled, and are only for information. With the Fermi level at the valence-band top, the formation energy came out at 6.76 eV at a charge of +1, 4.34 eV or less at 0 and 4.44 eV or less at −1. A bound isn't a run's energy, but that of the next charge with a weakly bound carrier added.", "With the Fermi level at the valence-band top, the formation energy is 4.69 eV at a charge of −2. By these runs that charge is never stable.", "O₂ is taken as no richer than at 1000 K and 1 bar, and all else is at 0 K. With the Fermi level less than 0.43 eV below the conduction-band bottom its energy is below zero, so it would form until it had pushed the Fermi level back."], "on_the_method": {"known_error": "This sort of defect wasn't checked systematically, but donors' levels deeper than 0.1 eV were 0.4 eV from measured ones on average, and anion vacancies' 0.6 eV; formation energies were 0.5 eV off for Schottky and Frenkel pairs, nearly all in halides, and a like calculation of neutral oxygen vacancies was 0.8 eV off."}}, "run_times": {"this_property": ["Our DFT code, r²SCAN single point (16 atoms, 36 k-points): 10 s on 4 vCPUs (AMD EPYC).", "Our DFT code, HSE06 single point (16 atoms, 98 k-points): 77 s on 16 vCPUs (AMD EPYC).", "Our DFT code, r²SCAN single point with band energies (16 atoms, 98 k-points, bands at 4 k-points): 14 s on 4 vCPUs (AMD EPYC).", "Our DFT code, r²SCAN DFPT Γ-point phonons, permittivity and Born charges with their ground state (16 atoms, 98 k-points, further k-points of its own for the field's response): 64 s on 16 vCPUs (AMD EPYC).", "pydefect, finite-size charge corrections, 31 runs: 2 to 18 s each on 4 vCPUs (AMD EPYC), summing to 1.9 min.", "Its runs, timed or not, include those on the perfect crystal, and any on an element, but not those behind its hull of competing phases."]}}